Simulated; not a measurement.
{"formula": "Na3MoO4(IO3)", "space_group": "P-1", "property": "relaxed structure and formation energy", "method": {"name": "r²SCAN", "program": "dft", "known_error": "On oxides and halides in our tests, it missed measured formation enthalpies by 0.07 eV per atom and volumes by 1% on average. Its competing phases and elements may have used any of our builds. Put on one zero, their energies agreed within 0.13 meV per atom in nine of ten, but about one magnetic run in fifty ended in another state."}, "notes": ["A learned potential took the relaxation's first steps, and DFT finished it. No distortion of lower symmetry was looked for, except any that an order of spins or orbitals brings, so the crystal may be unstable against one.", "The values with spin–orbit coupling rest on a further run, with no atom moved. All the others leave it out.", "The hull is built from a list of measured and predicted phases of these elements, in the same method. Most of those were relaxed by a learned potential and then loosely by DFT, which in a few left the potential's cell as it was.", "In our tests the cohesive energies of 22 transition metals missed by 0.4 eV per atom on average, and a compound carries its elements' errors in proportion.", "A label such as Na1 counts that element's sites, in the structure's order.", "The formation energy is relative to bcc Na, bcc Mo, solid I₂ and O₂ molecules.", "Our list of phases has no other structure of this formula, so none was compared.", "In a wide-gap oxide of Ti, V, Nb, Ta, Mo or W, the gap in r²SCAN is typically 0 to 15% below the measured edge of absorption, by our tests."], "structure": {"cell": {"a": 5.934, "b": 7.406, "c": 8.81, "alpha": 81.57, "beta": 73.12, "gamma": 87.45}, "sites": [["Na", "1a", 0, 0, 0], ["Na", "1c", 0, 0.5, 0], ["Na", "2i", 0.1426, 0.2287, 0.6608], ["Na", "2i", 0.3199, 0.0802, 0.2378], ["Mo", "2i", 0.2569, 0.7431, 0.6173], ["I", "2i", 0.4585, 0.6605, 0.1454], ["O", "2i", 0.0817, 0.903, 0.7319], ["O", "2i", 0.1867, 0.7519, 0.4344], ["O", "2i", 0.2064, 0.7635, 0.0889], ["O", "2i", 0.2021, 0.5204, 0.7281], ["O", "2i", 0.339, 0.3584, 0.0531], ["O", "2i", 0.3949, 0.1393, 0.8316], ["O", "2i", 0.4415, 0.2107, 0.4213]], "relaxed_in": "r²SCAN", "before_relaxation": {"source": "a calculated one from the Open Quantum Materials Database", "space_group": "P-1", "cell": {"a": 5.891, "b": 7.336, "c": 8.752, "alpha": 81.91, "beta": 73.28, "gamma": 87.55}, "sites": [["Na", "1a", 0, 0, 0], ["Na", "1c", 0, 0.5, 0], ["Na", "2i", 0.1408, 0.2269, 0.6611], ["Na", "2i", 0.3238, 0.0821, 0.2315], ["Mo", "2i", 0.2599, 0.7387, 0.6162], ["I", "2i", 0.4579, 0.6567, 0.1463], ["O", "2i", 0.0796, 0.9028, 0.7301], ["O", "2i", 0.1906, 0.7394, 0.4301], ["O", "2i", 0.2037, 0.7637, 0.088], ["O", "2i", 0.2064, 0.5135, 0.731], ["O", "2i", 0.3366, 0.3611, 0.0571], ["O", "2i", 0.3912, 0.1384, 0.8322], ["O", "2i", 0.4339, 0.2134, 0.4211]]}}, "values": {"formation_energy_eV_per_atom": -1.7, "energy_above_hull_meV_per_atom": 4, "cohesive_energy_eV_per_atom": 4.2, "band_gap_eV": 4.28, "gap_is_direct": false, "least_direct_gap_eV": 4.35, "density_g_per_cm3": 3.66, "volume_Å3_per_atom": 15.27, "magnetic_order": "none", "formation_energy_with_spin_orbit_eV_per_atom": -1.695, "band_gap_with_spin_orbit_eV": 4.27, "least_direct_gap_with_spin_orbit_eV": 4.34, "dimensions_of_bonding": 3, "is_polar": false, "nearest_neighbours_Å": {"Mo–O": 1.76, "I–O": 1.81, "Na–O": 2.27}, "neighbours": {"Na1 and Na3": "6 O at 2.27 to 2.56 Å [NaO₆ octahedron, uneven bonds, angles 73 to 108°]", "Na2": "6 O (2 at 2.33, 2 at 2.36 and 2 at 2.67 Å) [NaO₆ octahedron, uneven bonds, angles 76 to 104°]", "Na4": "5 O (4 at 2.29 to 2.42 and 1 at 2.77 Å) [1 more O at 3.04 Å]", "Mo": "4 O (1 at 1.76, 2 at 1.77 and 1 at 1.78 Å) [MoO₄ tetrahedron]", "I": "3 O (1 at 1.81, 1 at 1.82 and 1 at 1.83 Å) [IO₃ trigonal pyramid]", "O1": "1 Mo at 1.77 Å and 3 Na (1 at 2.32, 1 at 2.42 and 1 at 2.48 Å)", "O2": "1 Mo at 1.77 Å and 2 Na at 2.33 and 2.77 Å", "O3": "1 I at 1.81 Å and 3 Na (1 at 2.27, 1 at 2.56 and 1 at 2.67 Å)", "O4 and O7": "1 Mo at 1.76 to 1.78 Å and 2 Na at 2.29 to 2.39 Å", "O5": "1 I at 1.83 Å and 2 Na at 2.36 and 2.42 Å", "O6": "1 I at 1.82 Å and 3 Na (1 at 2.31, 1 at 2.42 and 1 at 2.55 Å)"}, "shortest_distances_of_other_pairs_Å": {"Na–Na": 3.11, "Na–Mo": 3.51}, "lowest_mixture_of_other_formulas": [{"formula": "Na2MoO4", "space_group": "Fd-3m", "share_of_atoms": 0.583, "formation_energy_eV_per_atom": -2.239, "structure_is_from": "the Materials Project"}, {"formula": "NaIO3", "space_group": "Pnma", "share_of_atoms": 0.417, "formation_energy_eV_per_atom": -0.956, "structure_is_from": "the Materials Project"}], "energy_above_that_mixture_meV_per_atom": 4}, "notes_on_the_results": {"notes": ["Through its 5 to 6 O, each Na shares faces with 0 to 2 Na, edges with 0 to 2 Na, and corners with 2 to 6 Na (Na–O–Na 88 to 122°), 2 to 4 Mo and 2 to 4 I. Through its 4 O, Mo shares corners with 9 Na. Through its 3 O, I shares corners with 8 Na.", "The relaxed crystal is itself among the listed phases, one from OQMD.", "No moments survive from a start with parallel spins.", "The band gap is indirect, from the zone-boundary point k = (0, 0, 0.5) to Γ. The least direct gap lies at Γ. Here k is in the reciprocal axes of the conventional cell."]}, "run_times": {"relaxation_and_ground_state": ["The learned potential PET-MAD, first guess at the structure, which DFT may not use (24 atoms): 22 s on 4 vCPUs (AMD EPYC).", "r²SCAN single point, 2 runs (24 atoms): 7 s (32 k-points, spin-polarised) and 30 s (120 k-points) on 16 vCPUs.", "r²SCAN single point (24 atoms, 20 k-points): 9 s on 4 vCPUs (AMD EPYC).", "r²SCAN relaxation (24 atoms, 32 k-points, 6 steps): 12 s on 16 vCPUs (Intel Xeon).", "r²SCAN single point with band energies, 2 runs (24 atoms, 32 k-points): 5 s (bands at 14 k-points) and 13 s (bands at 104 k-points) on 16 vCPUs.", "r²SCAN+SOC single point with band energies (24 atoms, 20 k-points, bands at 14 k-points): 27 s on 16 vCPUs (Intel Xeon).", "Together these used 27 vCPU-minutes."]}}